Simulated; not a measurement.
{"formula": "MgZnTe2", "space_group": "R3m", "property": "surface energy and band edges", "of": {"face": "(1 1 -2 0)", "termination": "MgZnTe2, with MgZnTe2 at 2.21 Å beneath it as cut"}, "method": {"name": "r²SCAN+rVV10 on a slab, with HSE06 for the band edges that are marked so", "program": "dft", "known_error": "In our tests on ten faces, ionisation energies were on average 0.4 eV off in HSE06 and 0.8 in r²SCAN, and up to 1.1 and 1.7 too low (MgO), and seven faces' affinities 0.3 and 0.4 eV off on average, and up to 0.9 and 1.2; the surface energy is untested."}, "notes": ["The cut breaks 3.6 Mg–Te (2.74 Å) and 3.6 Zn–Te (2.68 Å) bonds per nm², for the two new faces together.", "The slab is bare and stoichiometric. A learned potential (PET-OMat) chose its cut and starting positions, from which r²SCAN+rVV10 relaxed it, with its middle held. A reconstruction may have been missed.", "The remaining notes are on the crystal's structure and ground state.", "The gap in r²SCAN+rVV10 is typically 20 to 30% too narrow, by our tests.", "With spin–orbit coupling a gap in r²SCAN+rVV10 is usually too narrow, so it needn't be nearer the real one than the gap without."], "caution": "The crystal's structure or ground state is in some doubt; see the notes after the results.", "structure": {"cell": {"a": 4.413, "c": 21.85}, "sites": [["Mg", "3a", 0, 0, 0], ["Zn", "3a", 0, 0, 0.4994], ["Te", "3a", 0, 0, 0.1277], ["Te", "3a", 0, 0, 0.6202]], "relaxed_in": "r²SCAN+rVV10", "starting_structure": "a calculated one from the Alexandria database", "slab": {"atoms": 40, "thickness_A": 22.1, "surface_cell": {"a": 7.64, "b": 7.72, "gamma": 70.7}}}, "values": {"surface_energy_J_per_m2": 0.42, "ionisation_energy_eV": 5.68, "electron_affinity_eV": 3.8, "ionisation_energy_hse06_eV": 5.93, "electron_affinity_hse06_eV": 3.6, "gap_at_face_eV": 1.88, "tensile_surface_stress_averaged_over_directions_N_per_m": 0.4, "outer_atoms_move_out_from_slab_middle_A": {"Mg": -0.4, "Zn": -0.63, "Te": {"least": 0.03, "greatest": 0.36}}}, "ground_state": {"method": "r²SCAN+rVV10", "program": "dft", "energy_above_hull_meV_per_atom": 24, "magnetic_order": "none"}, "notes_on_the_results": {"notes": ["The values leave out spin–orbit coupling, which takes the crystal's gap from 1.88 to 1.62 eV, and can move both band edges.", "The remaining notes are on the crystal's structure and ground state.", "Another structure of this formula, one from Alexandria in space group I-42d, lies 9 meV per atom below the crystal."]}, "run_times": {"this_property": ["The learned potential PET-OMat, first guess at the structure, which DFT may not use (4 atoms): 10 s on 4 vCPUs (AMD EPYC).", "The learned potential PET-OMat, screening and relaxations of candidate slabs, 4 runs (at most 128 atoms): from 28 s (1 face) to 3.9 min (12 faces) on 16 vCPUs, summing to 6.8 min.", "r²SCAN+rVV10 relaxation in a fixed cell, 6 runs (cell with vacuum): from 31 s (28 atoms, 8 k-points, 5 steps) to 55 s (40 atoms, 4 k-points, 9 steps) on 16 vCPUs (AMD EPYC), summing to 4.1 min.", "r²SCAN+rVV10 single point, 13 runs (cell with vacuum): from 19 s (28 atoms, 9 k-points) to 2.1 min (28 atoms, 78 k-points) on 16 vCPUs (AMD EPYC), summing to 10 min.", "r²SCAN+rVV10 single point, 7 runs: from 8 s (4 atoms, 99 k-points) to 81 s (4 atoms, 1,794 k-points) on 4 vCPUs (AMD EPYC), summing to 2.9 min.", "r²SCAN+rVV10 single point with band energies, 3 runs (cell with vacuum): from 66 s (40 atoms, 9 k-points, bands at 20 k-points) to 2.2 min (56 atoms, 9 k-points, bands at 20 k-points) on 16 vCPUs (AMD EPYC), summing to 4.7 min.", "r²SCAN+rVV10 single point with band energies, 2 runs (4 atoms, bands at 1 k-point): 5 s (64 k-points) and 6 s (108 k-points) on 4 vCPUs (AMD EPYC).", "HSE06 single point, 4 runs: from 7 s (4 atoms, 108 k-points) to 1.8 min (40 atoms, 4 k-points, cell with vacuum) on 16 vCPUs (AMD EPYC), summing to 3.4 min.", "Together these used 8.1 vCPU-hours.", "These runs were for 5 cuts of its faces together."]}}